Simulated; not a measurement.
{"formula": "I2O5", "space_group": "P2_1/c", "property": "lattice thermal conductivity", "of": {"temperature_K": 300}, "method": {"name": "the phonons' Boltzmann equation with three-phonon, four-phonon and isotope scattering, and wave-like tunnelling between branches, on forces from r²SCAN+rVV10", "program": "The DFT code, phono3py 4.13 and FourPhonon 1.3, with our own scripts for the force constants", "known_error": "In our test of r²SCAN near 300 K on 44 crystals that are bonded in three dimensions, it lay typically 13% above single crystals' measured values and 50% above polycrystals', and one in ten was off by a factor of 2."}, "notes": ["The conductivity is a mean over directions, for the perfect lattice as it is at 0 K, whether or not that survives to this temperature.", "The force constants were fitted to the forces in 70 randomly displaced supercells, with Born charges found by perturbation theory with r²SCAN.", "The strongest bonds set the cubic forces' share, which says little of a loosely held atom.", "The carriers' medians are weighted by the heat that each mode carries, and that of the free path needn't be the product of the other two. These medians follow whichever modes still carry the heat, so more scattering can raise them.", "Branches are counted from the lowest at each wavevector.", "The phonons' mesh has 225 wavevectors, and a listed mode's share of the heat is that of all its equivalent wavevectors together. The modes nearest Γ also stand for the longer waves that the mesh misses, so their shares, and those of the lowest frequencies, depend on the mesh.", "Tunnelling between branches is in the conductivity, and is left out of the shares of the heat and of the medians.", "An element's sites are numbered in the order in which the structure lists them.", "Wavevectors q are in the reciprocal axes of the conventional cell.", "The values leave out spin–orbit coupling.", "The remaining notes are on the crystal's structure and ground state.", "The gap in r²SCAN+rVV10 is typically 20 to 30% too narrow, by our tests."], "values": {"conductivity_W_per_m_K": 1.4, "conductivity_by_axis_W_per_m_K": {"a": 1.7, "b": 1.6, "c": 0.99}, "principal_conductivities_W_per_m_K": [0.96, 1.6, 1.7], "isotopically_pure_conductivity_W_per_m_K": 1.4, "conductivity_in_100_nm_grains_W_per_m_K": 1.3, "conductivity_by_axis_within_one_100_nm_grain_W_per_m_K": {"a": 1.5, "b": 1.5, "c": 0.92}, "frequency_below_which_heat_is_carried_in_100_nm_grains_cm-1": {"50%": 50, "90%": 315}, "percent_of_heat_by_the_lowest_three_branches_in_100_nm_grains": 49, "lattice_thermal_diffusivity_mm2_per_s": 0.66, "isochoric_heat_capacity_MJ_per_m3_K": 2.16, "heat_carriers": {"median_free_path_nm": 6.0, "median_speed_km_per_s": 1.7, "median_lifetime_ps": 3.9, "percent_of_heat_capacity_that_carries_half_the_heat": 1.7}, "frequency_below_which_heat_is_carried_cm-1": {"50%": 44, "90%": 294}, "percent_of_heat_by_frequency_cm-1": {"0 to 100": 76, "100 to 200": 10, "200 to 300": 4, "300 to 400": 3, "400 to 500": 0, "500 to 600": 3, "over 600": 4}, "percent_of_heat_by_branch": {"1": 19, "2": 20, "3": 16, "4": 3, "5": 4, "6": 2, "7 to 84": 35}, "modes_that_carry_the_most_heat": [{"branch": 2, "at": "q = (1/5, 1/9, 0)", "equivalent_wavevectors": 4, "frequency_cm-1": 20, "speed_km_per_s": 2.1, "lifetime_ps": 20, "percent_of_heat": 2.5}, {"branch": 3, "at": "q = (1/5, 0, 0)", "equivalent_wavevectors": 2, "frequency_cm-1": 22, "speed_km_per_s": 3.2, "lifetime_ps": 17, "percent_of_heat": 2.3}, {"branch": 1, "at": "q = (0, 1/9, 0)", "equivalent_wavevectors": 2, "frequency_cm-1": 15, "speed_km_per_s": 2.1, "lifetime_ps": 30, "percent_of_heat": 2.1}, {"branch": 3, "at": "q = (0, 1/9, 0)", "equivalent_wavevectors": 2, "frequency_cm-1": 23, "speed_km_per_s": 2.8, "lifetime_ps": 16, "percent_of_heat": 2.1}, {"branch": 1, "at": "q = (1/5, 0, 0)", "equivalent_wavevectors": 2, "frequency_cm-1": 12, "speed_km_per_s": 2.0, "lifetime_ps": 37, "percent_of_heat": 2.0}, {"branch": 2, "at": "q = (0, 1/9, 0)", "equivalent_wavevectors": 2, "frequency_cm-1": 20, "speed_km_per_s": 2.8, "lifetime_ps": 15, "percent_of_heat": 1.9}, {"branch": 3, "at": "q = (1/5, 0, −1/5)", "equivalent_wavevectors": 2, "frequency_cm-1": 31, "speed_km_per_s": 3.2, "lifetime_ps": 10, "percent_of_heat": 1.8}, {"branch": 1, "at": "q = (1/5, 1/9, 0)", "equivalent_wavevectors": 4, "frequency_cm-1": 18, "speed_km_per_s": 1.6, "lifetime_ps": 23, "percent_of_heat": 1.7}], "heat_capacity_weighted_anharmonic_linewidth_percent_of_frequency": 4.0, "cubic_forces_at_classical_thermal_displacements_percent_of_harmonic": 15, "four_phonon_percent_of_heat_carrying_phonons_scattering": 11, "tunnelling_percent_of_conductivity": 31}, "structure": {"cell": {"a": 10.945, "b": 4.981, "c": 8.06, "beta": 107.6}, "sites": [["I", "4e", 0.1256, 0.1229, 0.2126], ["I", "4e", 0.3744, 0.6718, 0.154], ["O", "4e", 0.0161, 0.6621, 0.6506], ["O", "4e", 0.195, 0.0347, 0.437], ["O", "4e", 0.2517, 0.5252, 0.6201], ["O", "4e", 0.3098, 0.0093, 0.7984], ["O", "4e", 0.4932, 0.6513, 0.8382]], "relaxed_in": "r²SCAN+rVV10", "starting_structure": "a calculated one from the Materials Project"}, "ground_state": {"method": "r²SCAN+rVV10", "program": "dft", "energy_above_hull_meV_per_atom": 0, "magnetic_order": "none"}, "notes_on_the_results": {"notes": ["The direction of the lowest principal value lies 5° from the normal to a and b.", "The conductivity would be 10% higher without four-phonon scattering, and 1% lower in the relaxation-time approximation.", "Our own correction for the longest sound waves, which phono3py's mesh samples poorly, gives 9% of the conductivity.", "The grains' walls are taken to scatter every phonon. The conductivity in grains includes 0.44 W/(m K) of tunnelling, which was calculated again with the walls' scattering added to the modes' widths. The values by axis within one grain include tunnelling.", "Tunnelling isn't calculated again for the mean values without four-phonon scattering and with one isotope of each element, but is held at 0.43 W/(m K).", "By the fitted force constants, the lowest optical mode at Γ is 43 cm⁻¹, with 85% of its kinetic energy on I (67% on I2 and 18% on I1) and 15% on O; and the lowest mode of the waves that double the cell, at q = (1/2, 0, 0), is 31 cm⁻¹, moving the atoms mostly along c, with 71% of its kinetic energy on I (55% on I1 and 16% on I2) and 29% on O. Under 40 cm⁻¹ the fit can be off by tens of cm⁻¹, and can hide a weak instability. A mode can be low because its atoms are heavy, so these shares needn't show which atom is held most loosely.", "A separate calculation of its harmonic spectrum, by frozen waves, found no imaginary mode at its own wavevectors."]}, "run_times": {"this_property": ["Drawing of randomly displaced supercells: 3 s on 4 vCPUs (AMD EPYC).", "r²SCAN+rVV10 single point, 74 runs: from 8 s (84 atoms, 2 k-points) to 80 s (140 atoms, 6 k-points) on 16 vCPUs, summing to 24 min.", "r²SCAN DFPT permittivity and Born charges with their ground state (28 atoms, 24 k-points, further k-points of its own for the field's response): 32 s on 16 vCPUs (AMD EPYC).", "phono3py and FourPhonon, phonon Boltzmann transport with three-phonon scattering and randomly sampled four-phonon processes, after a fit of force constants to given forces (28 atoms, 225 three-phonon q-points): 8.9 min on 16 vCPUs (AMD EPYC).", "Together these used 9.0 vCPU-hours."]}}